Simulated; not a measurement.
{"formula": "Au7Sn5", "space_group": "P-1", "property": "relaxed structure and formation energy", "method": {"name": "r²SCAN", "program": "dft", "known_error": "On alloys and other crystals with few anions or none in our tests, it missed measured formation enthalpies by 0.05 eV per atom and volumes by 1.5% on average. Its competing phases and elements may have used any of our builds. Put on one zero, their energies agreed within 0.13 meV per atom in nine of ten, but about one magnetic run in fifty ended in another state."}, "notes": ["The values with spin–orbit coupling rest on a further run, with no atom moved. All the others leave it out.", "The hull is built from a list of measured and predicted phases of these elements, in the same method. Most of those were relaxed by a learned potential and then loosely by DFT, which in a few left the potential's cell as it was.", "In our tests the cohesive energies of 22 transition metals missed by 0.4 eV per atom on average, and a compound carries its elements' errors in proportion.", "The states at the Fermi level are averaged over about 0.1 eV.", "A label such as Au1 counts that element's sites, in the structure's order.", "The formation energy is relative to fcc Au and grey Sn.", "Our list of phases has no other structure of this formula, so none was compared.", "r²SCAN puts grey tin, the reference for Sn, about 0.1 eV per atom too far below white tin, the metal (against the real difference in Mehl et al., arXiv:2010.07168). So a metal's formation energy can be about 0.1 eV too high for each Sn atom, as our fit to measured intermetallics also finds, with a wide scatter. That changes its energy above the hull only where elemental Sn is a competing phase."], "values": {"formation_energy_eV_per_atom": -0.036, "energy_above_hull_meV_per_atom": 72, "cohesive_energy_eV_per_atom": 3.39, "band_gap_eV": 0.0, "states_at_fermi_level_per_eV_per_atom": 0.36, "unenhanced_sommerfeld_coefficient_mJ_per_K2_per_mol_of_atoms": 0.85, "density_g_per_cm3": 12.31, "volume_Å3_per_atom": 22.17, "magnetic_order": "none", "formation_energy_with_spin_orbit_eV_per_atom": -0.031, "band_gap_with_spin_orbit_eV": 0.0, "states_at_fermi_level_with_spin_orbit_per_eV_per_atom": 0.37, "dimensions_of_bonding": 3, "is_polar": false, "nearest_neighbours_Å": {"Au–Sn": 2.74}, "neighbours": {"Au1": "6 Sn (2 at 2.78, 2 at 2.84 and 2 at 3.44 Å) and 2 Au at 2.89 Å", "Au2": "4 Sn at 2.74 to 2.87 Å and 3 Au (1 at 2.87, 1 at 2.91 and 1 at 2.95 Å)", "Au3": "4 Sn (1 at 2.83, 2 at 2.87 and 1 at 2.93 Å) and 4 Au (1 at 2.87, 1 at 2.90 and 2 at 2.91 Å)", "Au4": "4 Sn at 2.86 to 3.01 Å and 4 Au (1 at 2.89, 2 at 2.91 and 1 at 2.95 Å)", "Sn1": "8 Au (2 at 2.84, 4 at 2.87 and 2 at 3.01 Å) [hexagonal bipyramid]", "Sn2": "4 Au at 2.74 to 2.91 Å and 3 Sn (1 at 3.18, 1 at 3.27 and 1 at 3.42 Å)", "Sn3": "7 Au (6 at 2.83 to 2.93 and 1 at 3.44 Å) and 1 Sn at 3.42 Å"}, "lowest_mixture_of_other_formulas": [{"formula": "AuSn", "space_group": "P6_3/mmc", "share_of_atoms": 0.833, "formation_energy_eV_per_atom": -0.13, "structure_is_from": "the Materials Project"}, {"formula": "Au", "share_of_atoms": 0.167}], "energy_above_that_mixture_meV_per_atom": 72}, "structure": {"cell": {"a": 3.957, "b": 6.581, "c": 11.166, "alpha": 73.92, "beta": 82.69, "gamma": 72.4}, "sites": [["Au", "1a", 0, 0, 0], ["Au", "2i", 0.1353, 0.574, 0.7271], ["Au", "2i", 0.1652, 0.1663, 0.5064], ["Au", "2i", 0.1881, 0.7769, 0.2549], ["Sn", "1h", 0.5, 0.5, 0.5], ["Sn", "2i", 0.3599, 0.3285, 0.9587], ["Sn", "2i", 0.4768, 0.8988, 0.7321]], "relaxed_in": "r²SCAN", "before_relaxation": {"source": "a calculated one from the Alexandria database", "space_group": "P-1", "cell": {"a": 4.012, "b": 6.599, "c": 11.116, "alpha": 75.96, "beta": 83.12, "gamma": 73.13}, "sites": [["Au", "1a", 0, 0, 0], ["Au", "2i", 0.1145, 0.5836, 0.7308], ["Au", "2i", 0.1674, 0.1651, 0.5052], ["Au", "2i", 0.2029, 0.7634, 0.257], ["Sn", "1h", 0.5, 0.5, 0.5], ["Sn", "2i", 0.3563, 0.3283, 0.9591], ["Sn", "2i", 0.4577, 0.9075, 0.7368]]}}, "notes_on_the_results": {"notes": ["DFT reaches this structure both by itself and after a learned potential has taken the relaxation's first steps. No distortion of lower symmetry was looked for, except any that an order of spins or orbitals brings, so the crystal may be unstable against one.", "No lower state came from starting with parallel spins."]}, "run_times": {"relaxation_and_ground_state": ["The learned potential PET-MAD, first guess at the structure, which DFT may not use (12 atoms): 43 s on 4 vCPUs (AMD EPYC).", "r²SCAN single point, 2 runs (12 atoms, 40 k-points, spin-polarised): 42 to 47 s each on 4 vCPUs (Intel Xeon).", "r²SCAN single point, 4 runs (12 atoms): from 12 s (140 k-points, light settings) to 32 s (384 k-points) on 16 vCPUs, summing to 73 s.", "r²SCAN relaxation, 4 runs (12 atoms): from 11 s (64 k-points, 7 steps) to 1.8 min (162 k-points, 10 steps) on 16 vCPUs, summing to 4.3 min.", "r²SCAN single point with band energies (12 atoms, 180 k-points, bands at 472 k-points): 29 s on 16 vCPUs (AMD EPYC).", "r²SCAN single point with density of states (12 atoms, 96 k-points, 768-point k-mesh for the density of states): 15 s on 16 vCPUs (AMD EPYC).", "r²SCAN+SOC single point with density of states (12 atoms, 96 k-points, 768-point k-mesh for the density of states): 90 s on 16 vCPUs (AMD EPYC).", "Together these used 2.2 vCPU-hours."]}}